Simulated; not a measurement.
{"material": "amorphous SiO₂/largely crystalline HfO₂ with an oxide layer of 75% Tm and 25% In", "family": "dipole layers between amorphous silica and largely crystalline hafnia", "design": {"dopant": "Tm", "codopant": "In", "share": 25}, "added_cations_1e14_per_cm2": {"In": 1.81, "Tm": 5.44}, "method": "Learned potentials made this structure. NEP89 quenched the two films, and PET-MAD relaxed them, and then, with every mass set to 25 u, melted the middle of the stack at 5000 K, held it at 3200 K for 4.5 ps, cooled it to 1400 K in 9 ps and then to 100 K, and relaxed it. r²SCAN in our DFT code at 500 eV (PAW, Γ point, dipole correction) then relaxed it for up to 12 steps, towards 0.12 eV/Å. Atoms tagged 0 stayed where the potentials put them, and those tagged 2 moved as one body. The undoped stacks' and crystalline oxides' values were calculated beforehand in our DFT code, with the same PAW files. A threshold shift is the vacuum step of a blank, which is the same stack with a layer of HfO₂, less this stack's. The learned potential is poor for open 4f shells, so it melted Lu in place of Tm, and only the DFT relaxation tells the two apart. There Tm is trivalent, with its 4f electrons held in the core, so their levels are left out of the gap.", "check_against_measurements": "This method missed its check: for six elements, differences between mean shifts were 0.32 V off, where 0.25 was allowed and predicting no change gives 0.44. That supports a large change's direction, and not its size. The other quantities are unchecked. No measured shift was compared for In. No measured shift was compared for Tm.", "limits": "There is no silicon channel, gate metal or fixed charge, and the layer was put at the interface by hand. The potentials have no explicit long-range electrostatics. PET-MAD's energies favour large dipoles more than r²SCAN's do, so it probably exaggerates differences between layers. The slab's free faces can set its gap. The melt's height is fixed by an assumed volume for each oxide, which the added thickness mostly repeats.", "note": "This is one small glass. Its step scatters from glass to glass by 0.6 to 1.2 V, depending on the layer, so only the mean of many is a prediction. A state's shares are as our DFT code divides it among the atoms, and another division would give other shares.", "caution": "Some of these results are doubtful; see the notes after them.", "zero_of_the_shifts": "The blank only adds HfO₂ to HfO₂, which should shift nothing, yet its vacuum step lies 0.26 ± 0.05 V from that of the stack with no layer, for an unknown cause. So the zero of these shifts is unsure by about that much, and those from the blank were mostly more negative than the measured ones. This layer's mean shift is negative from the blank and positive from the stack with no layer, so the calculation doesn't show which way it moves a threshold.", "threshold_shift_of_all_cells_V": {"mean": -0.171, "standard_error": 0.075, "cells": 128, "mean_from_the_stack_with_no_layer": 0.094}, "r2SCAN": {"vacuum_step_hafnia_less_silica_eV": -0.389, "slab_gap_eV": 3.383, "highest_filled_state_shares": {"Si": 0.0, "O": 0.95, "Hf": 0.05, "Tm": 0.0, "In": 0.0}, "lowest_empty_state_shares": {"Si": 0.08, "O": 0.58, "Hf": 0.02, "Tm": 0.04, "In": 0.28}, "threshold_shift_V": -1.228, "largest_force_left_eV_per_angstrom": 0.117, "dopants": {"In": {"effective_coordination_number": 4.64, "oxygen_bond_angstrom": 2.12, "share_of_its_oxygens_on_Si": 0.7, "share_of_its_oxygens_on_Hf": 0.4}, "Tm": {"effective_coordination_number": 5.2, "oxygen_bond_angstrom": 2.191, "share_of_its_oxygens_on_Si": 0.41, "share_of_its_oxygens_on_Hf": 0.63}}, "Si_O_Si_bridges": 40, "oxygens_on_one_Si": 16, "O_O_bonds": 0}, "structure_from_the_learned_potentials": {"cell_angstrom": [10.5, 10.5, 29.0], "elements": "Si O Si O O O O O O Si O O O O Si Si O Si O Si O O O O Si O Si Si O O Si O O Si Si Si O O O Si O Si O O O Si Si Si Si O O O O O O O O O O O Si Si O O Si O O Si O O O O Hf O O O O O O O O O O O Hf Hf Hf O Hf O O O O O Hf Hf O O Hf O Hf O O O Hf O O O O Hf Hf O O Hf O O O O Hf Hf O O Hf Hf O O Hf O O Hf O O O Hf Hf O O O Hf O Hf O Hf O Tm O O O O O O O Tm O O O Tm Tm In O Tm O Tm In", "tags": "11101010110010101110000110000110000010011010110111100110111000100001110011112122211211121222111221212222121122212221211121121112211112211221222211111111111111111111", "positions_angstrom": [[5.402, 1.443, 12.419], [10.424, 0.893, 10.286], [10.264, 7.757, 11.277], [9.895, 1.526, 6.17], [6.347, 5.271, 12.319], [2.95, 8.216, 5.448], [0.3, 9.25, 11.842], [3.954, 6.67, 8.873], [8.518, 4.288, 13.034], [10.242, 0.332, 11.801], [7.539, 0.433, 5.402], [5.524, 9.154, 5.373], [1.085, 6.866, 11.886], [8.316, 4.594, 7.814], [6.329, 9.523, 10.887], [4.426, 3.384, 8.696], [2.522, 4.376, 11.851], [7.204, 4.739, 8.999], [2.006, 2.3, 10.45], [0.412, 2.685, 6.713], [1.203, 8.597, 7.36], [1.874, 0.763, 8.338], [1.94, 2.366, 6.297], [6.97, 6.239, 9.497], [6.062, 6.085, 16.339], [10.326, 4.081, 6.148], [7.068, 9.426, 5.843], [8.041, 10.284, 8.443], [0.317, 2.795, 8.342], [5.44, 8.535, 9.898], [0.677, 1.148, 14.445], [9.375, 7.399, 7.394], [2.1, 6.208, 6.942], [9.219, 7.242, 5.776], [4.06, 9.236, 6.103], [2.875, 1.327, 7.148], [0.828, 1.034, 12.809], [3.12, 4.274, 8.368], [8.546, 5.795, 5.451], [7.322, 3.972, 11.973], [5.482, 0.382, 11.176], [1.636, 7.568, 6.17], [6.401, 8.51, 12.178], [5.764, 4.244, 8.343], [7.613, 3.871, 10.361], [3.169, 2.975, 11.309], [8.265, 1.59, 6.279], [4.004, 8.343, 9.111], [2.245, 5.856, 11.25], [4.44, 3.212, 10.313], [7.625, 9.956, 9.982], [0.289, 7.352, 5.243], [3.415, 0.221, 6.104], [8.95, 7.271, 11.955], [2.907, 8.939, 10.096], [9.588, 9.929, 8.107], [6.266, 7.054, 15.031], [3.875, 2.062, 12.467], [6.561, 2.581, 12.392], [7.849, 1.303, 7.858], [10.303, 8.498, 8.157], [2.657, 5.803, 8.417], [1.696, 5.82, 9.72], [7.112, 9.356, 7.475], [8.732, 4.411, 6.27], [4.313, 8.902, 7.654], [8.168, 8.371, 5.242], [0.99, 1.691, 9.349], [8.753, 0.474, 12.354], [10.376, 7.94, 9.683], [4.19, 2.051, 7.794], [7.878, 3.098, 5.777], [0.7, 4.575, 18.121], [4.617, 5.942, 20.022], [9.268, 6.19, 15.061], [4.611, 2.644, 15.649], [0.787, 4.325, 23.757], [6.251, 1.334, 17.852], [4.289, 4.325, 23.757], [0.788, 9.574, 23.758], [9.54, 1.916, 21.748], [4.294, 0.703, 20.114], [4.264, 8.374, 19.288], [7.788, 9.573, 23.757], [6.079, 7.412, 19.643], [4.008, 4.769, 18.531], [8.063, 5.038, 18.436], [4.29, 9.574, 23.757], [8.119, 9.867, 17.459], [6.039, 9.891, 21.938], [6.037, 1.918, 21.748], [9.54, 9.89, 21.937], [9.857, 6.082, 18.341], [4.559, 5.654, 16.74], [6.305, 2.868, 16.467], [2.538, 8.423, 23.328], [4.285, 7.133, 23.695], [6.708, 6.604, 17.772], [9.54, 3.174, 23.33], [6.063, 3.924, 18.24], [4.289, 5.758, 22.227], [7.791, 4.324, 23.758], [7.791, 7.132, 23.698], [4.29, 1.884, 23.704], [0.08, 7.128, 16.329], [2.538, 4.643, 21.939], [1.705, 8.19, 17.444], [0.85, 0.67, 20.12], [9.54, 4.638, 21.935], [6.039, 3.173, 23.331], [9.54, 8.423, 23.329], [9.35, 0.777, 17.955], [0.789, 7.132, 23.702], [4.29, 0.511, 22.232], [2.533, 7.169, 21.744], [2.17, 5.754, 18.994], [0.79, 1.883, 23.703], [4.201, 3.162, 19.753], [7.954, 0.785, 14.206], [2.496, 9.095, 15.792], [2.541, 1.921, 21.749], [2.516, 3.45, 17.806], [9.561, 1.806, 19.613], [2.539, 3.175, 23.332], [9.25, 8.426, 16.99], [9.812, 0.455, 14.877], [2.512, 1.88, 19.548], [6.04, 4.641, 21.939], [6.04, 7.167, 21.746], [6.231, 2.325, 19.709], [7.288, 10.002, 15.584], [0.676, 3.124, 19.554], [7.722, 0.878, 20.164], [7.79, 0.508, 22.23], [0.788, 5.76, 22.228], [8.054, 3.349, 19.659], [4.431, 9.216, 16.358], [7.789, 1.882, 23.7], [0.79, 0.511, 22.231], [7.59, 6.048, 20.105], [7.791, 5.758, 22.228], [9.542, 7.166, 21.746], [6.039, 8.424, 23.328], [2.54, 9.895, 21.94], [2.485, 8.638, 12.162], [7.066, 4.798, 16.045], [0.865, 2.665, 15.004], [1.139, 8.011, 14.861], [0.837, 5.173, 16.227], [5.868, 0.563, 13.697], [3.574, 6.734, 11.619], [3.537, 8.949, 13.886], [9.586, 4.069, 15.292], [2.892, 0.799, 17.825], [6.749, 9.12, 18.736], [7.855, 2.445, 15.209], [2.335, 7.769, 19.477], [5.516, 9.037, 14.571], [2.716, 2.184, 16.185], [9.365, 3.724, 17.404], [7.898, 6.401, 13.543], [1.977, 0.442, 15.147], [4.776, 10.18, 18.288], [5.635, 6.639, 10.968]]}, "structure_after_r2SCAN": {"cell_angstrom": [10.5, 10.5, 29.0], "elements": "Si O Si O O O O O O Si O O O O Si Si O Si O Si O O O O Si O Si Si O O Si O O Si Si Si O O O Si O Si O O O Si Si Si Si O O O O O O O O O O O Si Si O O Si O O Si O O O O Hf O O O O O O O O O O O Hf Hf Hf O Hf O O O O O Hf Hf O O Hf O Hf O O O Hf O O O O Hf Hf O O Hf O O O O Hf Hf O O Hf Hf O O Hf O O Hf O O O Hf Hf O O O Hf O Hf O Hf O Tm O O O O O O O Tm O O O Tm Tm In O Tm O Tm In", "tags": "11101010110010101110000110000110000010011010110111100110111000100001110011112122211211121222111221212222121122212221211121121112211112211221222211111111111111111111", "positions_angstrom": [[5.469, 1.553, 12.355], [10.455, 0.88, 10.226], [10.281, 7.755, 11.227], [9.895, 1.526, 6.17], [6.418, 5.32, 12.255], [2.95, 8.216, 5.448], [0.287, 9.238, 11.802], [3.954, 6.67, 8.873], [8.659, 4.355, 12.87], [10.322, 0.327, 11.736], [7.539, 0.433, 5.402], [5.524, 9.154, 5.373], [1.035, 6.827, 11.875], [8.316, 4.594, 7.814], [6.311, 9.583, 10.856], [4.426, 3.384, 8.696], [2.496, 4.379, 11.857], [7.189, 4.796, 8.963], [2.042, 2.315, 10.423], [0.412, 2.685, 6.713], [1.203, 8.597, 7.36], [1.874, 0.763, 8.338], [1.94, 2.366, 6.297], [6.912, 6.296, 9.435], [6.338, 6.301, 16.11], [10.326, 4.081, 6.148], [7.068, 9.426, 5.843], [8.041, 10.284, 8.443], [0.317, 2.795, 8.342], [5.394, 8.589, 9.906], [0.855, 1.299, 14.291], [9.375, 7.399, 7.394], [2.1, 6.208, 6.942], [9.219, 7.242, 5.776], [4.06, 9.236, 6.103], [2.875, 1.327, 7.148], [0.974, 1.012, 12.675], [3.12, 4.274, 8.368], [8.546, 5.795, 5.451], [7.41, 4.052, 11.879], [5.506, 0.468, 11.129], [1.636, 7.568, 6.17], [6.435, 8.59, 12.143], [5.764, 4.244, 8.343], [7.682, 3.945, 10.282], [3.179, 3.004, 11.308], [8.265, 1.59, 6.279], [3.96, 8.349, 9.118], [2.233, 5.865, 11.26], [4.449, 3.245, 10.312], [7.621, 9.975, 9.968], [0.289, 7.352, 5.243], [3.415, 0.221, 6.104], [8.904, 7.315, 11.786], [2.848, 8.89, 10.108], [9.588, 9.929, 8.107], [6.485, 7.265, 14.82], [3.926, 2.124, 12.464], [6.631, 2.676, 12.266], [7.849, 1.303, 7.858], [10.303, 8.498, 8.157], [2.657, 5.803, 8.417], [1.706, 5.816, 9.722], [7.112, 9.356, 7.475], [8.732, 4.411, 6.27], [4.313, 8.902, 7.654], [8.168, 8.371, 5.242], [1.016, 1.708, 9.34], [8.838, 0.548, 12.263], [10.44, 7.923, 9.645], [4.19, 2.051, 7.794], [7.878, 3.098, 5.777], [1.078, 4.865, 17.828], [4.991, 6.263, 19.731], [9.592, 6.399, 14.763], [4.883, 2.907, 15.321], [1.207, 4.656, 23.446], [6.624, 1.639, 17.55], [4.708, 4.657, 23.446], [1.208, 9.906, 23.447], [9.96, 2.247, 21.437], [4.714, 1.017, 19.796], [4.637, 8.687, 19.001], [8.208, 9.904, 23.446], [6.452, 7.722, 19.359], [4.337, 5.058, 18.303], [8.428, 5.329, 18.195], [4.709, 9.905, 23.446], [8.538, 10.16, 17.211], [6.459, 10.222, 21.627], [6.456, 2.249, 21.437], [9.959, 10.222, 21.626], [10.216, 6.374, 17.975], [4.843, 5.853, 16.478], [6.549, 3.167, 16.186], [2.957, 8.755, 23.017], [4.705, 7.465, 23.384], [7.025, 6.841, 17.496], [9.959, 3.505, 23.019], [6.432, 4.224, 17.955], [4.709, 6.09, 21.916], [8.21, 4.656, 23.447], [8.211, 7.464, 23.387], [4.71, 2.215, 23.394], [0.392, 7.348, 16.005], [2.958, 4.974, 21.628], [1.994, 8.368, 17.142], [1.26, 0.979, 19.806], [9.959, 4.969, 21.624], [6.459, 3.505, 23.02], [9.959, 8.754, 23.018], [9.805, 1.05, 17.676], [1.208, 7.463, 23.391], [4.71, 0.843, 21.921], [2.952, 7.501, 21.433], [2.515, 6.038, 18.753], [1.209, 2.214, 23.392], [4.581, 3.467, 19.48], [8.119, 0.996, 14.08], [2.802, 9.339, 15.58], [2.96, 2.252, 21.439], [2.881, 3.723, 17.508], [9.957, 2.139, 19.298], [2.958, 3.507, 23.021], [9.613, 8.7, 16.671], [9.978, 0.659, 14.762], [2.905, 2.162, 19.25], [6.46, 4.973, 21.629], [6.459, 7.498, 21.435], [6.621, 2.624, 19.418], [7.514, 10.195, 15.431], [1.079, 3.44, 19.271], [8.131, 1.187, 19.831], [8.21, 0.84, 21.919], [1.208, 6.092, 21.917], [8.417, 3.676, 19.418], [4.698, 9.384, 16.166], [8.208, 2.214, 23.389], [1.21, 0.842, 21.92], [8.011, 6.396, 19.804], [8.211, 6.089, 21.917], [9.962, 7.498, 21.435], [6.458, 8.755, 23.017], [2.96, 10.226, 21.63], [2.461, 8.623, 12.289], [7.349, 5.063, 15.674], [1.081, 2.858, 14.694], [1.491, 8.249, 14.498], [1.184, 5.398, 15.911], [6.026, 0.743, 13.628], [3.562, 6.732, 11.66], [3.788, 9.237, 13.702], [9.876, 4.265, 15.052], [3.284, 1.077, 17.525], [7.15, 9.402, 18.458], [8.124, 2.674, 15.037], [2.703, 8.086, 19.207], [5.775, 9.211, 14.364], [3.0, 2.452, 15.881], [9.728, 3.969, 17.183], [7.996, 6.437, 13.444], [2.16, 0.658, 15.018], [5.182, 10.475, 17.974], [5.622, 6.684, 10.956]]}, "notes_on_the_results": {"known_limit": "Where our DFT code holds a lanthanide's 4f shell in the core, it uses pslibrary's PAW files with an added f projector. That projector was set by agreement with VASP, so a repeat in VASP isn't wholly independent. "}, "run_times": ["melt and quench of 2 cells with the learned potential PET-MAD, 64 runs (164 atoms): 2,062 to 6,628 s each on 4 vCPUs (AMD EPYC, Intel Xeon).", "r²SCAN relaxation in our DFT code, 128 runs (164 atoms): 166 to 1,168 s each on 16 vCPUs (AMD EPYC, Intel Xeon).", "HSE06 single point in our DFT code, 4 runs (164 atoms): 522 to 1,091 s each on 16 vCPUs (AMD EPYC, Intel Xeon)."]}